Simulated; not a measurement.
{"formula": "C11H15N3O4S", "space_group": "P-1", "property": "spin–orbit splittings at the band edges", "method": {"name": "r²SCAN with spin–orbit coupling", "program": "dft", "known_error": "In our tests on 11 semiconductors with no atom heavier than tellurium, r²SCAN's split-off energies were typically 5% under the measured ones (in Carrier and Wei, arXiv:cond-mat/0403409), while its gaps are usually too narrow, and its spin splittings have had only one test against measurement (Sakano et al., arXiv:1205.3005)."}, "notes": ["The bands, and so the gap, were made self-consistent with spin–orbit coupling, with no atom moved.", "The crystal has an inversion, which with time reversal keeps every level twofold, so no band's spins are split.", "Coordinates of k are in the reciprocal axes of the conventional cell.", "The remaining notes are on the crystal's structure and ground state.", "In a crystal of molecules, the gap in r²SCAN+rVV10 was typically 35 to 45% narrower than by G₀W₀ in our tests."], "values": {"r²SCAN_gap_without_the_coupling_eV": 2.4, "r²SCAN_gap_with_the_coupling_eV": 2.4, "valence_top_at": "zone-boundary point k = (0.5, 0.5, −0.5)", "conduction_bottom_at": "zone-boundary point k = (0.5, −0.5, 0)", "valence_spin_splitting_meV": 0, "valence_spin_splitting_coefficient_α_eV_Å": 0, "conduction_spin_splitting_meV": 0, "conduction_spin_splitting_coefficient_α_eV_Å": 0}, "structure": {"cell": {"a": 6.043, "b": 10.142, "c": 11.544, "alpha": 113.57, "beta": 101.02, "gamma": 92.12}, "sites": [["C", "2i", 0.0346, 0.1122, 0.4308], ["C", "2i", 0.0053, 0.6193, 0.1924], ["C", "2i", 0.0984, 0.6375, 0.9252], ["C", "2i", 0.1591, 0.4978, 0.885], ["C", "2i", 0.125, 0.3373, 0.1085], ["C", "2i", 0.1351, 0.9884, 0.6918], ["C", "2i", 0.2266, 0.5928, 0.2269], ["C", "2i", 0.2658, 0.8942, 0.8501], ["C", "2i", 0.2896, 0.4538, 0.1853], ["C", "2i", 0.3746, 0.6751, 0.5839], ["C", "2i", 0.4555, 0.8345, 0.6718], ["H", "2i", -0.0376, 0.7288, 0.2247], ["H", "2i", 0.045, 0.8392, 0.4871], ["H", "2i", 0.0461, 0.0486, 0.7666], ["H", "2i", 0.1178, 0.1994, 0.4155], ["H", "2i", 0.1654, 0.052, 0.4573], ["H", "2i", 0.1362, 0.953, 0.8962], ["H", "2i", 0.1725, 0.2286, 0.0737], ["H", "2i", 0.2273, 0.6612, 0.507], ["H", "2i", 0.2386, 0.0661, 0.6741], ["H", "2i", 0.332, 0.4793, 0.9141], ["H", "2i", 0.3286, 0.6166, 0.6389], ["H", "2i", 0.389, 0.1541, 0.2573], ["H", "2i", 0.4639, 0.4367, 0.2118], ["H", "2i", 0.5115, 0.6259, 0.5389], ["H", "2i", 0.4912, 0.8947, 0.616], ["O", "2i", 0.1993, 0.9076, 0.0895], ["O", "2i", 0.3433, 0.837, 0.3517], ["O", "2i", 0.4032, 0.3109, 0.6651], ["O", "2i", 0.4987, 0.7445, 0.08], ["N", "2i", 0.2893, 0.9078, 0.7443], ["N", "2i", 0.3903, 0.815, 0.8972], ["N", "2i", 0.4013, 0.7149, 0.31], ["S", "2i", 0.3106, 0.7897, 0.0133]], "relaxed_in": "r²SCAN+rVV10", "starting_structure": "a measured one from the Crystallography Open Database"}, "ground_state": {"method": "r²SCAN+rVV10", "program": "dft", "energy_above_hull_meV_per_atom": 306, "magnetic_order": "none"}, "notes_on_the_results": {"notes": ["Without the coupling, neither edge is a threefold level that lies clear of the other bands, so no split-off energy is given.", "The remaining notes are on the crystal's structure and ground state.", "Its volume ends 8% smaller than in the measured structure from which it began. The calculation leaves out thermal and zero-point expansion."]}, "run_times": {"this_property": ["r²SCAN single point, 2 runs (68 atoms): 8 s (16 k-points) and 31 s (72 k-points) on 16 vCPUs.", "r²SCAN single point with band energies, 2 runs (68 atoms, 16 k-points): 16 s (bands at 14 k-points) and 32 s (bands at 54 k-points) on 16 vCPUs (Intel Xeon).", "r²SCAN+SOC single point with band energies (68 atoms, 16 k-points, with a search for the band edges over many further k-points): 21 s on 16 vCPUs (AMD EPYC).", "Together these used 29 vCPU-minutes."]}}